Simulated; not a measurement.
{"formula": "Ca2Sb2O7", "space_group": "Imma", "property": "point defect", "of": {"defect": "W on Sb's site", "site": ["Sb", "4b", 0, 0, 0.5]}, "method": {"name": "HSE06 supercell at one k-point, with the atoms held where r²SCAN left them after a search in PBEsol, and corrected for its size", "program": "VASP 6.6.1, with our DFT code for the band gap and the permittivities, and pydefect 0.10.1 for the correction", "known_error": "Twenty donors' levels were 0.13 eV from measured ones on average, but the eight deeper than 0.1 eV were 0.3 off and the worst 1.2."}, "notes": ["Charges from +1 to −1 were calculated, in a supercell of 88 atoms whose images lie 10.5 Å apart. There, at one mean-value k-point, away from Γ, VASP relaxed twelve defect structures with PBEsol, and then, with r²SCAN, the best at each charge that the defect held. A relaxation stops, often at its first step in the second functional, once it is predicted to gain under 4 meV more in the first or 8 meV in the second, and that gain is counted. One that runs out of steps may have up to 50 meV left. The size correction (after Kumagai and Oba) uses a static permittivity of 12 to 21 by axis. Of two sites it is on the one that is lowest at a charge of +1, by 0.07 eV in PBEsol. Its other charges were started only there, and on another site its levels may differ.", "Only the nearest neighbours are listed, so longer bonds may be left out.", "The remaining notes are on the crystal's structure and ground state.", "The gap in r²SCAN is typically 20 to 30% too narrow, by our tests."], "caution": "Some of these results are doubtful; see the notes after them.", "values": {"host_band_gap_eV": 3.78, "stable_charges": [1, 0], "further_charges_may_be_stable": true, "transition_levels": [{"charges": "+1/0", "above_valence_band_eV": 3.1, "below_conduction_band_eV": 0.68}]}, "structure": {"cell": {"a": 7.314, "b": 10.228, "c": 7.479}, "sites": [["Ca", "4a", 0, 0, 0], ["Ca", "4c", 0.25, 0.25, 0.25], ["Sb", "4b", 0, 0, 0.5], ["Sb", "4d", 0.25, 0.25, 0.75], ["O", "4e", 0, 0.25, 0.8472], ["O", "8h", 0, 0.0938, 0.2713], ["O", "16j", 0.2086, 0.1182, 0.5634]], "relaxed_in": "r²SCAN", "starting_structure": "a calculated one from the Materials Project"}, "ground_state": {"method": "r²SCAN", "program": "our DFT code", "energy_above_hull_meV_per_atom": 0, "magnetic_order": "none"}, "notes_on_the_results": {"notes": ["VASP then ran HSE06 on two of the defect's structures and on the perfect cell, with the atoms held. Those are the states that were stable in r²SCAN or might become so, with any other spin that lay lowest in PBEsol but that neither of the two could hold, and the hybrid hasn't tested any other charge. The valence-band top is the perfect cell's highest level, moved by r²SCAN's step from its k-point to the true top, and the gap of 3.8 eV is HSE06's by our DFT code. These values leave out spin–orbit coupling, which hardly changes the ground state's gap.", "As the Fermi level rises through the gap, the defect's charge goes from +1 to 0. (+1/0) lies 3.10 eV above the valence-band top and 0.68 eV below the conduction-band bottom. No negative state was found to be stable in the gap (but no starting structure put a second electron into the first one's distortion).", "Counting from the valence-band top, the study from r²SCAN's energies, in the same gap, has (+1/0) at 2.75 eV. That study's energy at a charge of 0 isn't plain r²SCAN's, whose self-interaction tends to spread a carrier. The trapped electron's energy is taken from its orbital, as calculated in the same structure without that carrier. Not all of that study's levels are settled.", "At a charge of +1, it has 6 O at 1.90 to 1.93 Å, where Sb had 6 O at 1.96 to 2.00 Å. At a charge of 0, with one unpaired electron and 84% of the atoms' spin on one W, it has 6 O at 1.91 to 2.00 Å, where Sb had 6 O at 1.96 to 2.00 Å.", "With self-interaction taken out, the study in r²SCAN traps an electron 1.04 eV from the conduction-band bottom, at a charge of 0. Methods can differ by half an eV or more on such a carrier, even on one structure.", "Where W has a partly filled d or f shell, its levels are less sure, since its structures and spins come from semilocal functionals, and a hybrid too can misplace such a shell. At a charge of −1 the extra electrons spread widely from each of the search's usual starting structures that settled in PBEsol, whose conduction band lies too low. So four distorted starting structures were relaxed again at a k-point where that band lies 0.92 eV higher. None gave a settled structure with those electrons localised in the gap. A DX centre isn't ruled out.", "HSE06 often makes so wide a gap too narrow, by a few tenths of an eV or, in the widest, by over 2 eV, so levels may lie further from one edge or both than is given, and one just inside the true gap may be missed.", "The remaining notes are on the crystal's structure and ground state.", "Only estimates put some other structures of this formula higher, so one may still be lower. They rest partly on a stored DFT result in our DFT code's r²SCAN+rVV10, shifted by a fit to the scale of our DFT code's r²SCAN, and partly on structures that a learned potential relaxed, and DFT didn't."]}, "run_times": {"this_property": ["Our DFT code, r²SCAN single point (22 atoms, 45 k-points): 6 s on 4 vCPUs (Intel Xeon 6975P-C).", "Our DFT code, HSE06 single point with band energies (22 atoms, 45 k-points, bands at 2 k-points): 1.9 min on 16 vCPUs (AMD EPYC).", "Our DFT code, r²SCAN single point with band energies (22 atoms, 4×4×4 k-mesh, bands at 4 k-points): 14 s on 4 vCPUs (Intel Xeon 6975P-C).", "Our DFT code, r²SCAN DFPT Γ-point phonons, permittivity and Born charges with their ground state (22 atoms, 45 k-points, further k-points of its own for the field's response): 55 s on 16 vCPUs (AMD EPYC).", "pydefect, finite-size charge corrections, 17 runs: 2 to 4 s each on 4 vCPUs (AMD EPYC), summing to 42 s.", "Its runs, timed or not, include those on the perfect crystal, and the semilocal search for the defect's structures."]}}